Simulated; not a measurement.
{"material": "amorphous B₀.₉Si₀.₁O₁.₁₃N₀.₂₈ on GaAs", "family": "amorphous insulators on silicon, germanium and other cubic channels", "design": {"channel": "GaAs", "host": "B", "guest": "Si", "share": 0.1, "nitrogen": 0.2}, "what": "one periodic stack of amorphous B₀.₉Si₀.₁O₁.₁₃N₀.₂₈ and GaAs(001), with two interfaces", "formula": "Ga48As40B64N22O89Si7", "method": "A stack is periodic, with two abrupt interfaces on GaAs(001), and has no native oxide, interlayer, hydrogen or fixed charge. Both of the channel's faces end in Ga. The insulator has just enough extra anions to take the electrons of the faces' cut bonds. The insulator was melted and quenched between the faces by the learned potential PET-MAD, with every mass set to 25 u, under restraints that keep the channel whole, its back bonds free of anions, the anions apart and the film unpolarised. Then r²SCAN relaxed it for up to about eight steps at one k-point, with the channel's inner planes held, and lined up the two sides by the potentials at their atoms. The insulator's edges are medians over 6 cells of the glass alone, which PET-MAD quenched and r²SCAN relaxed. They are from PBE0 with 1/ε∞ of exact exchange, in one snapshot of PET-MAD's zero-point and 300 K vibrations. The channel's edges are HSE06's at r²SCAN's lattice, with the valence edge raised as spin–orbit coupling raises r²SCAN's. The code is our DFT code, but for the channel's lattice and spin–orbit shift and the glass's ε∞, which are VASP's.", "check_against_measurements": {"summary": "This method failed its check, against internal photoemission from one group on 12 channels and photoemission from seven groups on silicon. Between channels, a change in the insulator's conduction edge over the channel's valence edge was 0.68 eV off (root mean square), where 0.5 was allowed and predicting no change gives 0.70. A change of insulator was 0.69 eV off for electrons, against 0.64, and 0.87 for holes, against 0.92. Without silica, both were about twice as far off as predicting no change. Against internal photoemission, the conduction edges of insulators other than silica lay 0.5 eV too low on silicon, on average, and 0.5 eV too high on germanium. Barriers for holes were 0.7 eV too high on average, and Al₂O₃'s and HfO₂'s on silicon 0.9 to 2.3 eV too high. Nine of the alloy channels weren't compared, SiGe among them. The channel's gap, which the barrier for electrons subtracts, is unchecked, as are the density, the permittivity and the bonds.", "properties": {}}, "caveats": ["The potential feels no long-range field, and it sets where the ions near the interface end up, and so the interface's dipole. Melting eight pairs again in r²SCAN moved their mean barriers by up to 0.7 eV, and the standard errors leave that out.", "A stack has a gap if r²SCAN gives it over 0.3 eV at its one k-point. The others are averaged in, and the mean is unsound if they are the majority.", "By our own rule, a cell is partly crystallised if its cations' strongest Bragg peak is over half a perfect crystal's. Glassy ones have 0.15 to 0.4 of it, and some lie between.", "The hybrid's gaps of these glasses can miss those of real films by about 2 eV either way. Silica's is 9.9 eV against a measured 8.9 (Afanas'ev and Stesmans, 2000)."], "this_stack": {"electron_barrier_ev": 4.704, "hole_barrier_ev": 2.532, "r2scan_gap_at_one_k_point_ev": 0.015}, "mean_of_all_stacks": {"electron_barrier_ev": 4.217, "hole_barrier_ev": 3.019, "percent_with_a_gap": 50.0}, "partly_crystallised": false, "strongest_bragg_peak_of_the_cations": 0.127, "mean_atom_of_the_channel_faces": {"bonds_to_insulator_anions": 1.875, "bonds_to_insulator_cations": 0.188, "bonds_along_the_face": 0.125, "share_with_under_four_bonds": 0.125}, "largest_force_left_ev_angstrom": 0.066, "quench_ps": 13.8, "structure_from_learned_potential": {"lattice_angstrom": [[11.336, 0.0, 0.0], [0.0, 11.336, 0.0], [0.0, 0.0, 33.724]], "sites_fractional": [["Ga", 0.9944, 0.008, 0.4191], ["Ga", 0.2312, 0.2268, 0.412], ["Ga", 0.9635, 0.4687, 0.4124], ["Ga", 0.2844, 0.7528, 0.4159], ["Ga", 0.5198, 0.9996, 0.4285], ["Ga", 0.8124, 0.3116, 0.4198], ["Ga", 0.4952, 0.4973, 0.4111], ["Ga", 0.8225, 0.7675, 0.4269], ["As", 0.1239, 0.374, 0.3749], ["As", 0.3867, 0.1183, 0.3798], ["As", 0.1289, 0.8731, 0.3803], ["As", 0.3791, 0.6229, 0.3701], ["As", 0.6341, 0.3757, 0.377], ["As", 0.8724, 0.135, 0.3784], ["As", 0.6419, 0.8696, 0.3851], ["As", 0.8796, 0.6294, 0.3742], ["Ga", 0.9996, 0.2467, 0.3348], ["Ga", 0.2536, 0.9992, 0.3379], ["Ga", 0.0066, 0.7546, 0.3359], ["Ga", 0.2465, 0.4965, 0.3334], ["Ga", 0.5008, 0.2503, 0.3369], ["Ga", 0.7479, 0.0, 0.3391], ["Ga", 0.5149, 0.7613, 0.3367], ["Ga", 0.7486, 0.5062, 0.335], ["As", 0.125, 0.125, 0.2941], ["As", 0.375, 0.375, 0.2941], ["As", 0.125, 0.625, 0.2941], ["As", 0.375, 0.875, 0.2941], ["As", 0.625, 0.125, 0.2941], ["As", 0.875, 0.375, 0.2941], ["As", 0.625, 0.625, 0.2941], ["As", 0.875, 0.875, 0.2941], ["Ga", 0.0, 0.0, 0.2521], ["Ga", 0.25, 0.25, 0.2521], ["Ga", 0.0, 0.5, 0.2521], ["Ga", 0.25, 0.75, 0.2521], ["Ga", 0.5, 0.0, 0.2521], ["Ga", 0.75, 0.25, 0.2521], ["Ga", 0.5, 0.5, 0.2521], ["Ga", 0.75, 0.75, 0.2521], ["As", 0.125, 0.375, 0.2101], ["As", 0.375, 0.125, 0.2101], ["As", 0.125, 0.875, 0.2101], ["As", 0.375, 0.625, 0.2101], ["As", 0.625, 0.375, 0.2101], ["As", 0.875, 0.125, 0.2101], ["As", 0.625, 0.875, 0.2101], ["As", 0.875, 0.625, 0.2101], ["Ga", 0.0, 0.25, 0.1681], ["Ga", 0.25, 0.0, 0.1681], ["Ga", 0.0, 0.75, 0.1681], ["Ga", 0.25, 0.5, 0.1681], ["Ga", 0.5, 0.25, 0.1681], ["Ga", 0.75, 0.0, 0.1681], ["Ga", 0.5, 0.75, 0.1681], ["Ga", 0.75, 0.5, 0.1681], ["As", 0.125, 0.125, 0.1261], ["As", 0.375, 0.375, 0.1261], ["As", 0.125, 0.625, 0.1261], ["As", 0.375, 0.875, 0.1261], ["As", 0.625, 0.125, 0.1261], ["As", 0.875, 0.375, 0.1261], ["As", 0.625, 0.625, 0.1261], ["As", 0.875, 0.875, 0.1261], ["Ga", 0.0063, 0.994, 0.0847], ["Ga", 0.2487, 0.2532, 0.0826], ["Ga", 0.0014, 0.4954, 0.0826], ["Ga", 0.252, 0.752, 0.0826], ["Ga", 0.4942, 0.0009, 0.085], ["Ga", 0.755, 0.2512, 0.0861], ["Ga", 0.4945, 0.5026, 0.0846], ["Ga", 0.7531, 0.7483, 0.0851], ["As", 0.1271, 0.3767, 0.0375], ["As", 0.3705, 0.1225, 0.0406], ["As", 0.1271, 0.876, 0.0388], ["As", 0.3706, 0.6204, 0.0401], ["As", 0.6245, 0.3712, 0.0443], ["As", 0.8901, 0.1316, 0.0454], ["As", 0.6182, 0.8682, 0.0453], ["As", 0.8839, 0.6315, 0.0401], ["Ga", 0.0198, 0.2342, 0.9965], ["Ga", 0.238, 0.011, 0.9949], ["Ga", 0.0264, 0.737, 0.9936], ["Ga", 0.2286, 0.5229, 0.9928], ["Ga", 0.515, 0.2318, 0.0031], ["Ga", 0.7371, 0.0186, 0.0173], ["Ga", 0.5039, 0.7376, 0.0005], ["Ga", 0.721, 0.5301, 0.0115], ["B", 0.3272, 0.3781, 0.5675], ["B", 0.0658, 0.8516, 0.5461], ["N", 0.4169, 0.4859, 0.8403], ["O", 0.6558, 0.4965, 0.6785], ["O", 0.5649, 0.0337, 0.8437], ["O", 0.9042, 0.2521, 0.5913], ["O", 0.9318, 0.5224, 0.8625], ["B", 0.1903, 0.2256, 0.5431], ["Si", 0.3996, 0.6256, 0.5631], ["O", 0.1145, 0.9328, 0.7428], ["B", 0.5887, 0.034, 0.754], ["B", 0.02, 0.0107, 0.7464], ["O", 0.798, 0.993, 0.9599], ["O", 0.6324, 0.0006, 0.5292], ["O", 0.0875, 0.7574, 0.5703], ["B", 0.1437, 0.1912, 0.4743], ["O", 0.1013, 0.8841, 0.6458], ["B", 0.8279, 0.8693, 0.9568], ["B", 0.3802, 0.8692, 0.9349], ["O", 0.9628, 0.9438, 0.8667], ["B", 0.7022, 0.6037, 0.6696], ["O", 0.4512, 0.7909, 0.9547], ["O", 0.4095, 0.2902, 0.5753], ["B", 0.164, 0.6661, 0.5646], ["O", 0.7632, 0.3736, 0.5628], ["N", 0.3771, 0.7136, 0.4638], ["B", 0.7797, 0.9493, 0.6393], ["B", 0.1327, 0.1443, 0.9275], ["B", 0.1452, 0.1892, 0.7341], ["N", 0.2738, 0.6949, 0.8662], ["O", 0.6318, 0.6295, 0.9776], ["O", 0.6346, 0.1192, 0.9857], ["O", 0.6846, 0.6684, 0.8458], ["O", 0.7911, 0.6473, 0.693], ["B", 0.3659, 0.47, 0.8008], ["B", 0.624, 0.2296, 0.4588], ["O", 0.1246, 0.6293, 0.9734], ["B", 0.2308, 0.013, 0.566], ["B", 0.0627, 0.0574, 0.5223], ["B", 0.6117, 0.2407, 0.7209], ["B", 0.5384, 0.3889, 0.7709], ["B", 0.8291, 0.7594, 0.6855], ["O", 0.2429, 0.089, 0.6535], ["O", 0.6106, 0.0251, 0.9126], ["B", 0.9899, 0.2318, 0.6157], ["Si", 0.5479, 0.4193, 0.8482], ["N", 0.5122, 0.9031, 0.4779], ["Si", 0.3314, 0.9937, 0.6732], ["B", 0.5365, 0.0577, 0.8815], ["B", 0.5953, 0.6887, 0.7492], ["B", 0.7067, 0.1759, 0.6505], ["N", 0.7032, 0.5924, 0.5281], ["O", 0.3626, 0.8958, 0.4314], ["O", 0.5398, 0.2855, 0.8655], ["B", 0.0019, 0.5236, 0.4894], ["B", 0.6972, 0.6887, 0.9475], ["O", 0.3007, 0.8856, 0.77], ["N", 0.6603, 0.6712, 0.6357], ["O", 0.9694, 0.0256, 0.4992], ["O", 0.2321, 0.2658, 0.836], ["Si", 0.2829, 0.5515, 0.8503], ["O", 0.0272, 0.5579, 0.4522], ["O", 0.598, 0.5075, 0.593], ["O", 0.057, 0.6855, 0.867], ["N", 0.594, 0.363, 0.7327], ["B", 0.071, 0.953, 0.8844], ["B", 0.0014, 0.6048, 0.8439], ["O", 0.1045, 0.1259, 0.4407], ["B", 0.5768, 0.6152, 0.6098], ["O", 0.1293, 0.1263, 0.9697], ["B", 0.3824, 0.3599, 0.9413], ["O", 0.8891, 0.1407, 0.8522], ["O", 0.5946, 0.7657, 0.7173], ["O", 0.985, 0.8272, 0.5165], ["N", 0.2118, 0.3485, 0.5525], ["O", 0.486, 0.9765, 0.77], ["O", 0.3633, 0.4902, 0.5712], ["O", 0.9028, 0.5527, 0.5098], ["Si", 0.697, 0.0893, 0.9423], ["B", 0.611, 0.6786, 0.5249], ["O", 0.5225, 0.2994, 0.4643], ["N", 0.4822, 0.7384, 0.8465], ["B", 0.8484, 0.2872, 0.9275], ["O", 0.7288, 0.8015, 0.9567], ["B", 0.6896, 0.7938, 0.636], ["B", 0.5608, 0.0462, 0.5534], ["B", 0.055, 0.6799, 0.7757], ["O", 0.3108, 0.4434, 0.9559], ["Si", 0.1598, 0.3288, 0.8726], ["O", 0.1596, 0.2541, 0.9148], ["N", 0.1063, 0.1754, 0.5151], ["N", 0.6907, 0.0145, 0.7854], ["O", 0.6446, 0.7956, 0.5241], ["O", 0.4782, 0.3097, 0.9594], ["O", 0.0781, 0.4449, 0.5076], ["B", 0.8754, 0.0204, 0.8559], ["O", 0.6638, 0.2182, 0.6847], ["N", 0.9116, 0.8907, 0.4489], ["O", 0.2568, 0.5248, 0.8016], ["O", 0.7659, 0.9748, 0.8514], ["N", 0.4863, 0.6465, 0.5233], ["O", 0.7046, 0.8805, 0.6093], ["B", 0.4181, 0.8332, 0.4623], ["N", 0.0132, 0.3207, 0.8583], ["O", 0.3837, 0.8644, 0.8944], ["B", 0.3816, 0.9625, 0.7533], ["O", 0.9388, 0.8341, 0.9601], ["O", 0.4752, 0.675, 0.6008], ["O", 0.1869, 0.2343, 0.6996], ["B", 0.7875, 0.2946, 0.5919], ["O", 0.367, 0.3212, 0.9025], ["O", 0.565, 0.3991, 0.5233], ["B", 0.6725, 0.0082, 0.8273], ["O", 0.0132, 0.6632, 0.738], ["O", 0.1508, 0.8652, 0.8826], ["O", 0.7765, 0.6708, 0.4668], ["O", 0.4187, 0.4132, 0.7703], ["O", 0.1385, 0.7634, 0.7848], ["O", 0.5995, 0.7324, 0.7859], ["O", 0.709, 0.2575, 0.6188], ["O", 0.2343, 0.2644, 0.465], ["N", 0.475, 0.5076, 0.4655], ["B", 0.6163, 0.4762, 0.7164], ["O", 0.7597, 0.2036, 0.9255], ["B", 0.3822, 0.1761, 0.5709], ["O", 0.1306, 0.5504, 0.5653], ["O", 0.9311, 0.289, 0.9563], ["O", 0.7314, 0.2815, 0.4651], ["O", 0.7447, 0.066, 0.6434], ["N", 0.267, 0.1365, 0.561], ["B", 0.9826, 0.8722, 0.6527], ["B", 0.4475, 0.243, 0.8867], ["B", 0.4418, 0.6205, 0.4829], ["B", 0.6486, 0.8679, 0.7058], ["B", 0.1687, 0.2117, 0.8064], ["O", 0.2785, 0.6985, 0.5579], ["B", 0.1367, 0.4503, 0.542], ["O", 0.4389, 0.1242, 0.8916], ["O", 0.6295, 0.4915, 0.879], ["N", 0.1218, 0.9704, 0.5479], ["N", 0.9496, 0.7851, 0.6823], ["B", 0.5224, 0.4035, 0.4855], ["O", 0.5732, 0.1587, 0.7467], ["O", 0.3103, 0.9463, 0.5881], ["B", 0.8001, 0.6096, 0.5], ["O", 0.1515, 0.7226, 0.6894], ["O", 0.6054, 0.3981, 0.8044], ["O", 0.0042, 0.6085, 0.8036], ["O", 0.3114, 0.953, 0.9525], ["O", 0.9043, 0.9376, 0.6322], ["B", 0.1842, 0.8605, 0.7656], ["N", 0.7406, 0.8489, 0.6732], ["B", 0.5938, 0.8914, 0.5082], ["O", 0.2058, 0.2159, 0.7683], ["B", 0.9292, 0.4076, 0.8734], ["B", 0.1589, 0.7487, 0.8711], ["O", 0.5901, 0.5695, 0.7418], ["O", 0.0438, 0.1234, 0.7332], ["O", 0.0647, 0.1552, 0.8161], ["O", 0.1007, 0.0576, 0.9026], ["O", 0.3573, 0.0238, 0.7182], ["B", 0.6797, 0.5999, 0.8785], ["N", 0.08, 0.2149, 0.6369], ["N", 0.9071, 0.9781, 0.7588], ["O", 0.6151, 0.1199, 0.4444], ["B", 0.8028, 0.9975, 0.7714], ["B", 0.9868, 0.2051, 0.8426], ["B", 0.1808, 0.8197, 0.6675], ["O", 0.444, 0.9967, 0.6416], ["O", 0.2932, 0.857, 0.6697], ["B", 0.5839, 0.7127, 0.8263], ["B", 0.1675, 0.1803, 0.6636], ["N", 0.4743, 0.0827, 0.5767], ["O", 0.1937, 0.467, 0.876], ["O", 0.6324, 0.9776, 0.7171], ["B", 0.9494, 0.9086, 0.4884], ["O", 0.7298, 0.6388, 0.9138], ["B", 0.4091, 0.9985, 0.6038], ["B", 0.3855, 0.7671, 0.8689], ["O", 0.8436, 0.3742, 0.8996], ["Si", 0.6593, 0.4658, 0.5518], ["B", 0.0385, 0.7197, 0.7038]]}, "structure_after_r2scan": {"lattice_angstrom": [[11.336, 0.0, 0.0], [0.0, 11.336, 0.0], [0.0, 0.0, 33.724]], "sites_fractional": [["Ga", 0.9967, 0.9942, 0.4204], ["Ga", 0.2281, 0.22, 0.4151], ["Ga", 0.957, 0.4604, 0.4121], ["Ga", 0.2836, 0.751, 0.4142], ["Ga", 0.5128, 0.9979, 0.4311], ["Ga", 0.8078, 0.3026, 0.4216], ["Ga", 0.4933, 0.4947, 0.412], ["Ga", 0.887, 0.7116, 0.4402], ["As", 0.1252, 0.3724, 0.3769], ["As", 0.3828, 0.1179, 0.3794], ["As", 0.1293, 0.8691, 0.3794], ["As", 0.3803, 0.6205, 0.3695], ["As", 0.6331, 0.3714, 0.3782], ["As", 0.8735, 0.1268, 0.3808], ["As", 0.629, 0.8758, 0.3813], ["As", 0.8732, 0.6282, 0.3737], ["Ga", 0.9975, 0.2441, 0.3365], ["Ga", 0.252, 0.9978, 0.3374], ["Ga", 0.0041, 0.7529, 0.3358], ["Ga", 0.2457, 0.4949, 0.3339], ["Ga", 0.5001, 0.2496, 0.3371], ["Ga", 0.748, 0.0001, 0.3388], ["Ga", 0.5115, 0.76, 0.3357], ["Ga", 0.7436, 0.4998, 0.335], ["As", 0.125, 0.125, 0.2941], ["As", 0.375, 0.375, 0.2941], ["As", 0.125, 0.625, 0.2941], ["As", 0.375, 0.875, 0.2941], ["As", 0.625, 0.125, 0.2941], ["As", 0.875, 0.375, 0.2941], ["As", 0.625, 0.625, 0.2941], ["As", 0.875, 0.875, 0.2941], ["Ga", 0.0, 0.0, 0.2521], ["Ga", 0.25, 0.25, 0.2521], ["Ga", 0.0, 0.5, 0.2521], ["Ga", 0.25, 0.75, 0.2521], ["Ga", 0.5, 0.0, 0.2521], ["Ga", 0.75, 0.25, 0.2521], ["Ga", 0.5, 0.5, 0.2521], ["Ga", 0.75, 0.75, 0.2521], ["As", 0.125, 0.375, 0.2101], ["As", 0.375, 0.125, 0.2101], ["As", 0.125, 0.875, 0.2101], ["As", 0.375, 0.625, 0.2101], ["As", 0.625, 0.375, 0.2101], ["As", 0.875, 0.125, 0.2101], ["As", 0.625, 0.875, 0.2101], ["As", 0.875, 0.625, 0.2101], ["Ga", 0.0, 0.25, 0.1681], ["Ga", 0.25, 0.0, 0.1681], ["Ga", 0.0, 0.75, 0.1681], ["Ga", 0.25, 0.5, 0.1681], ["Ga", 0.5, 0.25, 0.1681], ["Ga", 0.75, 0.0, 0.1681], ["Ga", 0.5, 0.75, 0.1681], ["Ga", 0.75, 0.5, 0.1681], ["As", 0.125, 0.125, 0.1261], ["As", 0.375, 0.375, 0.1261], ["As", 0.125, 0.625, 0.1261], ["As", 0.375, 0.875, 0.1261], ["As", 0.625, 0.125, 0.1261], ["As", 0.875, 0.375, 0.1261], ["As", 0.625, 0.625, 0.1261], ["As", 0.875, 0.875, 0.1261], ["Ga", 0.0055, 0.9936, 0.0862], ["Ga", 0.2458, 0.2559, 0.0831], ["Ga", 0.9989, 0.4975, 0.0827], ["Ga", 0.2519, 0.7521, 0.0839], ["Ga", 0.4929, 0.0014, 0.0848], ["Ga", 0.7539, 0.2513, 0.0868], ["Ga", 0.4955, 0.5019, 0.0852], ["Ga", 0.7508, 0.7492, 0.085], ["As", 0.1212, 0.3767, 0.0378], ["As", 0.3672, 0.1257, 0.0419], ["As", 0.1248, 0.875, 0.0417], ["As", 0.3675, 0.6185, 0.0422], ["As", 0.6245, 0.3706, 0.0451], ["As", 0.8855, 0.1269, 0.0475], ["As", 0.6125, 0.8638, 0.0448], ["As", 0.8807, 0.6326, 0.0401], ["Ga", 0.0076, 0.2317, 0.9993], ["Ga", 0.232, 0.0117, 0.9992], ["Ga", 0.0233, 0.7413, 0.9959], ["Ga", 0.2222, 0.527, 0.9955], ["Ga", 0.5113, 0.2343, 0.0046], ["Ga", 0.7329, 0.0154, 0.0191], ["Ga", 0.4994, 0.7284, 0.0006], ["Ga", 0.7194, 0.528, 0.0113], ["B", 0.3077, 0.372, 0.5666], ["B", 0.0496, 0.8458, 0.5507], ["N", 0.3797, 0.488, 0.8462], ["O", 0.6094, 0.5066, 0.6819], ["O", 0.5365, 0.0322, 0.8509], ["O", 0.8987, 0.2895, 0.6029], ["O", 0.9014, 0.5233, 0.8709], ["B", 0.1696, 0.2189, 0.5451], ["Si", 0.3749, 0.6218, 0.5599], ["O", 0.0851, 0.959, 0.7554], ["B", 0.5485, 0.0476, 0.7608], ["B", 0.9897, 0.0366, 0.7558], ["O", 0.7828, 0.9843, 0.9617], ["O", 0.607, 0.9999, 0.5343], ["O", 0.0735, 0.7534, 0.5758], ["B", 0.1328, 0.1828, 0.4761], ["O", 0.0405, 0.9016, 0.6535], ["B", 0.8289, 0.8658, 0.9596], ["B", 0.3756, 0.8624, 0.9396], ["O", 0.934, 0.9479, 0.8739], ["B", 0.6531, 0.6153, 0.6736], ["O", 0.4525, 0.7783, 0.9536], ["O", 0.3885, 0.2838, 0.5759], ["B", 0.1414, 0.6591, 0.5645], ["O", 0.7436, 0.3777, 0.5693], ["N", 0.3688, 0.7111, 0.4626], ["B", 0.7182, 0.9617, 0.6428], ["B", 0.1126, 0.1451, 0.9329], ["B", 0.1305, 0.1927, 0.7421], ["N", 0.2424, 0.6974, 0.8745], ["O", 0.6261, 0.6203, 0.977], ["O", 0.6282, 0.117, 0.9892], ["O", 0.6433, 0.6688, 0.8417], ["O", 0.7344, 0.6654, 0.6989], ["B", 0.3203, 0.4733, 0.8078], ["B", 0.617, 0.2281, 0.4597], ["O", 0.1226, 0.6354, 0.9759], ["B", 0.2072, 0.008, 0.5692], ["B", 0.0449, 0.0501, 0.5236], ["B", 0.5689, 0.2525, 0.7256], ["B", 0.4863, 0.3958, 0.7736], ["B", 0.768, 0.7791, 0.6915], ["O", 0.2287, 0.0828, 0.6573], ["O", 0.5837, 0.0096, 0.9195], ["B", 0.9828, 0.2539, 0.6263], ["Si", 0.5123, 0.4213, 0.8511], ["N", 0.5027, 0.902, 0.4794], ["Si", 0.3016, 0.972, 0.6751], ["B", 0.5113, 0.0517, 0.889], ["B", 0.5311, 0.7001, 0.7488], ["B", 0.6698, 0.1881, 0.6566], ["N", 0.6864, 0.5919, 0.5328], ["O", 0.3638, 0.8925, 0.4295], ["O", 0.5106, 0.2877, 0.869], ["B", 0.9825, 0.5247, 0.4924], ["B", 0.6871, 0.6864, 0.9471], ["O", 0.2666, 0.8867, 0.7785], ["N", 0.6154, 0.678, 0.6385], ["O", 0.9564, 0.0144, 0.4988], ["O", 0.2091, 0.27, 0.8448], ["Si", 0.2483, 0.5532, 0.8591], ["O", 0.9929, 0.5726, 0.4545], ["O", 0.5697, 0.5095, 0.5955], ["O", 0.0272, 0.6849, 0.8789], ["N", 0.5382, 0.374, 0.7349], ["B", 0.0429, 0.9571, 0.8909], ["B", 0.964, 0.6141, 0.854], ["O", 0.1025, 0.1153, 0.4417], ["B", 0.5402, 0.6169, 0.6111], ["O", 0.1177, 0.1209, 0.9745], ["B", 0.3783, 0.3686, 0.9459], ["O", 0.8646, 0.1438, 0.8559], ["O", 0.5254, 0.7807, 0.7181], ["O", 0.9747, 0.816, 0.5199], ["N", 0.1901, 0.3428, 0.5531], ["O", 0.4448, 0.9946, 0.7784], ["O", 0.3444, 0.4845, 0.567], ["O", 0.8881, 0.5446, 0.5158], ["Si", 0.679, 0.0779, 0.9449], ["B", 0.5953, 0.6786, 0.5273], ["O", 0.5159, 0.2971, 0.4653], ["N", 0.4453, 0.7394, 0.8501], ["B", 0.8227, 0.2747, 0.9315], ["O", 0.7442, 0.7819, 0.9621], ["B", 0.636, 0.8021, 0.6384], ["B", 0.5387, 0.0399, 0.5608], ["B", 0.0002, 0.7107, 0.7873], ["O", 0.3166, 0.4605, 0.9598], ["Si", 0.132, 0.3322, 0.8802], ["O", 0.1339, 0.2585, 0.9226], ["N", 0.0895, 0.1675, 0.516], ["N", 0.6548, 0.0275, 0.791], ["O", 0.6276, 0.7954, 0.5279], ["O", 0.4788, 0.3228, 0.9629], ["O", 0.0692, 0.4494, 0.5049], ["B", 0.8488, 0.0246, 0.8603], ["O", 0.6308, 0.2294, 0.6915], ["N", 0.9327, 0.8659, 0.4498], ["O", 0.2107, 0.5269, 0.8117], ["O", 0.739, 0.9797, 0.8557], ["N", 0.4712, 0.6469, 0.5229], ["O", 0.6521, 0.8874, 0.6112], ["B", 0.4132, 0.8301, 0.462], ["N", 0.9872, 0.3231, 0.8645], ["O", 0.3599, 0.866, 0.8994], ["B", 0.3489, 0.958, 0.7594], ["O", 0.9436, 0.8483, 0.9639], ["O", 0.438, 0.6722, 0.5998], ["O", 0.1857, 0.2181, 0.7078], ["B", 0.7774, 0.3119, 0.6011], ["O", 0.3469, 0.3182, 0.9104], ["O", 0.5539, 0.3967, 0.5249], ["B", 0.643, 0.0139, 0.8326], ["O", 0.945, 0.7078, 0.7514], ["O", 0.1216, 0.8678, 0.8914], ["O", 0.7686, 0.6663, 0.4726], ["O", 0.3666, 0.4191, 0.7758], ["O", 0.0932, 0.7837, 0.7959], ["O", 0.5406, 0.7427, 0.786], ["O", 0.7027, 0.2726, 0.6285], ["O", 0.2233, 0.258, 0.4678], ["N", 0.4689, 0.5051, 0.4659], ["B", 0.5595, 0.4865, 0.7183], ["O", 0.7367, 0.19, 0.9247], ["B", 0.3583, 0.1689, 0.5747], ["O", 0.1066, 0.5434, 0.566], ["O", 0.8998, 0.2661, 0.9618], ["O", 0.7247, 0.2795, 0.4666], ["O", 0.6711, 0.0744, 0.6452], ["N", 0.2421, 0.1313, 0.5652], ["B", 0.9211, 0.8953, 0.6607], ["B", 0.4259, 0.2422, 0.8927], ["B", 0.4331, 0.6186, 0.4823], ["B", 0.5886, 0.881, 0.7089], ["B", 0.1502, 0.2135, 0.8144], ["O", 0.2516, 0.6874, 0.5508], ["B", 0.1195, 0.4458, 0.5417], ["O", 0.421, 0.1248, 0.9007], ["O", 0.5998, 0.4967, 0.8798], ["N", 0.0985, 0.9663, 0.5514], ["N", 0.886, 0.8147, 0.6922], ["B", 0.5152, 0.4015, 0.4868], ["O", 0.5337, 0.1719, 0.7526], ["O", 0.2846, 0.9362, 0.5896], ["B", 0.7851, 0.6039, 0.5063], ["O", 0.0866, 0.7513, 0.7021], ["O", 0.5586, 0.4036, 0.8061], ["O", 0.9541, 0.634, 0.8147], ["O", 0.3218, 0.9431, 0.9631], ["O", 0.8444, 0.9576, 0.6385], ["B", 0.1472, 0.8758, 0.7759], ["N", 0.678, 0.8617, 0.6758], ["B", 0.577, 0.8917, 0.512], ["O", 0.1911, 0.2166, 0.7769], ["B", 0.9016, 0.4076, 0.8805], ["B", 0.1277, 0.7509, 0.8806], ["O", 0.5245, 0.5816, 0.742], ["O", 0.0181, 0.1474, 0.7421], ["O", 0.0466, 0.1559, 0.8239], ["O", 0.0767, 0.0635, 0.907], ["O", 0.3334, 0.9898, 0.7202], ["B", 0.6433, 0.6074, 0.8764], ["N", 0.0724, 0.2228, 0.646], ["N", 0.8751, 0.0044, 0.7663], ["O", 0.6096, 0.1192, 0.4441], ["B", 0.7676, 0.0182, 0.7763], ["B", 0.964, 0.2072, 0.8482], ["B", 0.1189, 0.8321, 0.6739], ["O", 0.4158, 0.9626, 0.6448], ["O", 0.2356, 0.8479, 0.6685], ["B", 0.5411, 0.7164, 0.8255], ["B", 0.1593, 0.1751, 0.6706], ["N", 0.4481, 0.0745, 0.583], ["O", 0.1657, 0.4691, 0.8872], ["O", 0.5884, 0.9867, 0.7245], ["B", 0.9494, 0.8952, 0.49], ["O", 0.6941, 0.6607, 0.9091], ["B", 0.3837, 0.9816, 0.6071], ["B", 0.3526, 0.769, 0.8739], ["O", 0.819, 0.3714, 0.9075], ["Si", 0.6389, 0.4657, 0.5561], ["B", 0.9733, 0.7551, 0.7158]]}, "definitions": "The barrier for holes is the channel's valence edge less the insulator's, and that for electrons is the insulator's conduction edge less the channel's. By our own rule, the glass's valence edge passes over one filled level for every 20 anions, which in oxides usually puts it 0.2 to 0.7 eV under the highest, and with nitrogen can put it further. Its conduction edge passes over up to as many empty levels that are spread over fewer than ten atoms.", "run_times": ["r²SCAN and HSE06 on the channel's crystal in our DFT code (8 atoms): 46 s on 16 vCPUs (Intel Xeon).", "melt, quench and vibrations of the glass with PET-MAD, 6 runs (135 atoms): 2,641 to 3,472 s each on 4 vCPUs (AMD EPYC).", "r²SCAN relaxation of the glass in our DFT code, 6 runs (135 atoms): 165 to 1,477 s each on 16 vCPUs (AMD EPYC, Intel Xeon).", "levels of the glass in our DFT code, once with HSE06 and twice with dielectric-dependent PBE0, 6 runs (135 atoms): 257 to 889 s each on 16 vCPUs (AMD EPYC, Intel Xeon).", "melt and quench of the insulator on the channel with PET-MAD, 10 runs (270 atoms): 627 to 1,609 s each on 16 vCPUs (AMD EPYC, Intel Xeon).", "r²SCAN relaxation of the stack in our DFT code, 10 runs (270 atoms): 295 to 1,028 s each on 16 vCPUs (AMD EPYC, Intel Xeon)."]}